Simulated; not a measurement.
{"title": "On LaF₃(0001), one La atom takes 3 HCOO in exchange for the surface's halide", "sort": "ligand exchange", "process": "A model of a step in thermal atomic layer etching. Materials and reagents are varied systematically, so this pair needn't be a known or workable etch.", "surface": "LaF₃(0001). The reacting atom is one of the top La atoms, chosen for its low coordination. It starts with 9 F as neighbours, of which no F is terminal.", "notation": "Each energy is that of its equation's right side less the left, so it's negative where energy is released. What isn't in square brackets is a gas.", "series": [{"series": "On fluorides and fluorinated surfaces, a metal atom takes 3 HCOO in exchange for the surface's halide", "what_changes": "the surface", "here": "LaF₃(0001)"}, {"series": "On LaF₃(0001), one La atom takes 3 of an anionic ligand in exchange for the surface's halide", "what_changes": "the ligand", "here": "HCOO"}, {"series": "On LaF₃(0001), one La atom takes one HCOO after another", "what_changes": "their number", "here": 3}, {"series": "On fluorides and fluorinated surfaces, a metal atom takes as many HCOO as its valence", "what_changes": "the surface", "here": "LaF₃(0001)"}], "method": {"slab": "The slab was cut from the crystal, at r²SCAN+rVV10's lattice, as a stoichiometric and nonpolar one whose ending the learned potential PET-MAD chose. Both its sides were relaxed in r²SCAN+rVV10 before its lowest atoms were held. For this record DFT relaxed all but the 24 held atoms of the slab's 108 (La₂₇F₈₁), in a periodic cell of 12.39 by 12.39 Å at 60° (1.33 nm²) that is 30 Å high.", "dft": "Plane-wave PAW DFT in our DFT code, with a cutoff of 570 eV (around which the plane waves fade out), the Γ point alone, Gaussian smearing of 0.02 eV and a dipole correction. Each gas is one molecule in a box, at the same cutoff. Structures were converged on r²SCAN+rVV10's own forces, to 0.03 eV/Å unless a doubt says otherwise, by our optimiser, in which a learned potential only chooses the next point. Each energy is then a single point with a search for lower electronic states, magnetic ones included. The values in HSE06-D3(BJ), rev-vdW-DF2, RPBE and ωB97M-V are such single points on r²SCAN+rVV10's structures, and not those methods' own minima or saddles. RPBE has no dispersion term, so can put a state that dispersion binds, as it does a large adsorbed molecule, far too high.", "search": "Each changed surface was searched with the potential PET-MAD-S 1.6, learned from r²SCAN without spin, with D3(BJ) added, in 432 to 480 relaxations from random starts, short hot dynamics, ligands placed anew and hops of anions. Only forms in which every ligand is whole and bonded to the reacting atom, and no other metal atom has moved by over 1.6 Å, were counted. Those counts include a deeper search, from new starts and with more moves of anions, for the surface with 2 HCOO on its La atom and 2 F fewer, the surface with 3 HCOO on its La atom and 3 F fewer and the surface without its La atom and 3 F. The vacancy was also searched without the limit on moves, which gained 0.1 eV at most. Molecules' shapes and spins were searched with the learned potential OrbMol-v2. DFT relaxed the lowest one or few of each, and its own lowest is given. A lower form may exist.", "crystal": "The bulk crystal is LaF₃ in the space group P-3c1, relaxed in r²SCAN+rVV10, with a 4×4×3 mesh of k-points."}, "known_errors": ["This sort missed our check against the temperatures at which chlorosilanes and TiCl₄ begin to etch fluoride powders, which tests only an order. Over 17 cases, the energy of an atom's whole removal from one flat face in r²SCAN+rVV10 put 28 of 38 like pairs (74%) in the measured order, where the mark was 75% and chance gives 50%. Those cases rest on seven slabs, and no other ligand or sort of surface was tested.", "A search with twice the effort and another seed led DFT to a form of one of the changed surfaces over 0.1 eV lower in 11 of 46 repeated cases (by up to 1.33 eV). Those repeats were made without any deeper search. On halides, slabs with 1.5 to 2.1 times the atoms changed 12 cases' energies by 0.076 eV on average (2.1% of their mean size), and by at most 0.22. VASP, on the same structures and where it found the same total moments, changed 26 cases' energies by 0.035 eV on average (1.3% of their mean size), and by at most 0.18. A finer k-mesh changed 24 cases' energies by 0.007 eV on average (0.2% of their mean size), and by at most 0.08.", "With two or more ligands on the atom, one search alone can miss a far lower form. ", "Molecules and crystals passed our check of the changes between like cases, against measured or tabulated enthalpies, which include the vibrations that these energies lack. r²SCAN+rVV10's mean errors, with their shares of the enthalpies' mean size, were 0.17 eV (5%) for 19 sublimations of halides, 0.10 eV (9%) for 13 gaseous dimers and adducts, 0.31 eV (33%) for 9 gas reactions that each exchange two to four F for Cl (half of it from InF₃ alone) and 0.33 eV (35%) for 4 reactions that form gaseous acetylacetonates. In the first two groups its values mostly lie above the enthalpies. On r²SCAN+rVV10's structures the four shares were 4, 8, 50 and 52% in HSE06-D3(BJ); 11, 10, 39 and 46% in rev-vdW-DF2; 43, 42, 41 and 53% in RPBE; 4, 5, 35 and 24% in ωB97M-V.", "Energies are electronic ones, extrapolated to no smearing, with no zero-point, thermal or entropy terms and no spin–orbit coupling. They hold for this slab and coverage, and the slab's size wasn't varied for this case.", "These are differences between minima. No barrier was calculated, nor any decomposition of the ligands, and each gas is the one written molecule, though some would condense or form larger ones."], "values": [{"quantity": "energy to take up the last ligand from its acid", "definition": "[the surface with 2 HCOO on its La atom and 2 F fewer] + HCOOH → [the surface with 3 HCOO on its La atom and 3 F fewer] + HF", "eV": {"r²SCAN+rVV10": -0.04, "HSE06-D3(BJ)": -0.07, "rev-vdW-DF2": 0.04, "RPBE": 0.48, "ωB97M-V": -0.1}, "agreement": "The 4 methods with dispersion disagree on the sign, and span 0.14 eV. RPBE, without dispersion, has the opposite sign to r²SCAN+rVV10."}, {"quantity": "energy for the atom to leave with its ligands", "definition": "[the surface with 3 HCOO on its La atom and 3 F fewer] → [the surface without its La atom and 3 F] + La(HCOO)₃", "eV": {"r²SCAN+rVV10": 6.28, "HSE06-D3(BJ)": 5.98, "rev-vdW-DF2": 5.33, "RPBE": 2.29, "ωB97M-V": 6.59}, "agreement": "The 4 methods with dispersion agree on the sign, and span 1.26 eV, or 20% of r²SCAN+rVV10's value. RPBE, without dispersion, has the same sign as r²SCAN+rVV10."}, {"quantity": "energy for the atom to leave as its plain halide", "definition": "[the starting surface] → [the surface without its La atom and 3 F] + LaF₃", "eV": {"r²SCAN+rVV10": 6.3, "HSE06-D3(BJ)": 5.88, "rev-vdW-DF2": 5.32, "RPBE": 3.04, "ωB97M-V": 6.5}, "agreement": "The 4 methods with dispersion agree on the sign, and span 1.18 eV, or 19% of r²SCAN+rVV10's value. RPBE, without dispersion, has the same sign as r²SCAN+rVV10."}, {"quantity": "energy of the whole removal from this site", "definition": "[the starting surface] + 3 HCOOH → [the surface without its La atom and 3 F] + La(HCOO)₃ + 3 HF", "eV": {"r²SCAN+rVV10": 6.1, "HSE06-D3(BJ)": 5.6, "rev-vdW-DF2": 5.28, "RPBE": 3.34, "ωB97M-V": 6.18}, "agreement": "The 4 methods with dispersion agree on the sign, and span 0.90 eV, or 15% of r²SCAN+rVV10's value. RPBE, without dispersion, has the same sign as r²SCAN+rVV10."}, {"quantity": "energy of the whole removal from the bulk crystal", "definition": "[one La atom's share of the bulk crystal] + 3 HCOOH → La(HCOO)₃ + 3 HF", "eV": {"r²SCAN+rVV10": 4.36, "HSE06-D3(BJ)": 4.13, "rev-vdW-DF2": 3.89, "RPBE": 2.67, "ωB97M-V": 4.41}, "agreement": "The 4 methods with dispersion agree on the sign, and span 0.52 eV, or 12% of r²SCAN+rVV10's value. RPBE, without dispersion, has the same sign as r²SCAN+rVV10."}], "states": {"about": "All of these are r²SCAN+rVV10's, unless a key names another method. An atom's number is its place in the cell, and a bonded neighbour is any atom within about 1.3 times the sum of the covalent radii. A slab's gap and edges are those of the whole thin slab at its k-points, surface states and underside included, so they aren't the material's own. Where a molecule has no bound empty level, its LUMO is a state of its box. The dipole is the whole cell's, and is positive where its positive end is on top. Numbers differ from state to state. Positions are those of the reacting atom, its ligands and their bonded neighbours, or of the atoms around a vacancy, with the vacuum along +z.", "each": [{"state": "the starting surface", "formula": "La₂₇F₈₁", "bonded_neighbours_Å": {"La27": "9 F at 2.37 to 2.97"}, "bonds_that_tie_it_to_the_surface_Å": {"La27": [2.37, 2.41, 2.42, 2.43, 2.48, 2.49, 2.51, 2.59, 2.97]}, "bader_charges_e": {"La27": 2.39}, "gap_eV": {"r²SCAN+rVV10": 6.93, "HSE06-D3(BJ)": 9.03}, "band_edges_from_the_vacuum_eV": {"r²SCAN+rVV10": {"highest_filled": -8.97, "lowest_empty": -2.04}, "HSE06-D3(BJ)": {"highest_filled": -10.04, "lowest_empty": -1.01}}, "dipole_e_Å": 0.01, "positions_Å": "La27 4.07 2.27 14.47; F65 6.55 1.16 13.26; F75 4.26 2.13 12.07; F83 3.93 4.47 13.26; F84 1.91 1.52 13.26; F85 4.13 0.00 13.67; F86 2.06 3.58 15.10; F87 6.19 3.58 14.66; F98 5.65 0.96 15.67; F99 2.54 0.83 15.67"}, {"state": "the surface with 2 HCOO on its La atom and 2 F fewer", "formula": "La₂₇C₂H₂O₄F₇₉", "other_starts_relaxed_by_dft_lie_higher_by_eV": [0.0, 0.02, 0.22], "bonded_neighbours_Å": {"La27": "8 F at 2.42 to 2.93, O113 2.47, O109 2.65"}, "bonds_that_tie_it_to_the_surface_Å": {"La27": [2.42, 2.45, 2.45, 2.47, 2.5, 2.66, 2.66, 2.93]}, "ligands'_bonds_to_metal_atoms_Å": ["HCOO: O107–La7 2.51, O109–La19 2.58, O109–La27 2.65", "HCOO: O111–La14 2.40, O113–La27 2.47"], "rise_from_its_starting_place_Å": 0.09, "bader_charges_e": {"La27": 2.39, "O107": -1.26, "O109": -1.31, "O111": -1.3, "O113": -1.28, "sum over the ligands": -1.55}, "gap_eV": {"r²SCAN+rVV10": 5.48, "HSE06-D3(BJ)": 7.24}, "dipole_e_Å": 0.1}, {"state": "the surface with 3 HCOO on its La atom and 3 F fewer", "formula": "La₂₇C₃H₃O₆F₇₈", "other_starts_relaxed_by_dft_lie_higher_by_eV": [0.01, 0.05, 0.06], "bonded_neighbours_Å": {"La27": "F86 2.42, F75 2.42, F83 2.44, F85 2.45, F96 2.50, F84 2.74, F65 2.78, O112 2.50, O108 2.65, O114 2.74"}, "bonds_that_tie_it_to_the_surface_Å": {"La27": [2.42, 2.42, 2.44, 2.45, 2.5, 2.74, 2.78]}, "ligands'_bonds_to_metal_atoms_Å": ["HCOO: O106–La7 2.51, O108–La19 2.58, O108–La27 2.65", "HCOO: O110–La14 2.47, O112–La27 2.50", "HCOO: O114–La22 2.52, O114–La27 2.74, O116–La5 2.54"], "rise_from_its_starting_place_Å": 0.04, "bader_charges_e": {"La27": 2.38, "O106": -1.26, "O108": -1.31, "O110": -1.31, "O112": -1.27, "O114": -1.32, "O116": -1.25, "sum over the ligands": -2.34}, "gap_eV": {"r²SCAN+rVV10": 5.37, "HSE06-D3(BJ)": 7.13}, "band_edges_from_the_vacuum_eV": {"r²SCAN+rVV10": {"highest_filled": -7.37, "lowest_empty": -2.0}, "HSE06-D3(BJ)": {"highest_filled": -8.26, "lowest_empty": -1.13}}, "dipole_e_Å": 0.16, "positions_Å": "La5 1.98 5.82 14.49; La7 6.28 -1.33 14.56; La14 2.04 -1.12 14.42; La19 8.38 2.39 14.52; La22 6.27 6.07 14.47; La27 4.31 2.43 14.52; F65 6.46 1.06 13.42; F75 4.24 2.01 12.13; F83 3.78 4.46 13.28; F84 2.03 1.33 13.46; F85 4.17 -0.02 14.50; F86 6.30 3.68 13.98; F96 2.09 3.44 15.09; O106 6.05 -0.17 16.77; C107 6.27 1.03 16.98; O108 6.38 1.94 16.08; H109 6.38 1.37 18.03; O110 1.84 0.51 16.26; C111 2.60 1.08 17.10; O112 3.57 1.81 16.83; H113 2.37 0.92 18.17; O114 4.70 4.74 15.93; C115 3.96 5.03 16.94; O116 2.85 5.58 16.86; H117 4.36 4.77 17.93"}, {"state": "HCOOH", "formula": "CH₂O₂", "bonded_neighbours_Å": {"H1": "O2 0.97"}, "bader_charges_e": {"H1": 0.59, "O4": -1.21}}, {"state": "HF", "formula": "HF", "bonded_neighbours_Å": {"H1": "F2 0.92"}, "bader_charges_e": {"H1": 0.72, "F2": -0.72}}, {"state": "the surface without its La atom and 3 F", "formula": "La₂₆F₇₈", "other_starts_relaxed_by_dft_lie_higher_by_eV": [0.05, 0.15], "bonded_neighbours_Å": {"F82": "La15 2.37, La26 2.47, La14 2.67", "F73": "La25 2.37, La26 2.58, La24 2.66", "F81": "La5 2.45, La24 2.46, La22 2.61", "F94": "La7 2.43, La19 2.55, La25 2.61", "F84": "La19 2.33, La22 2.37", "F83": "La7 2.31, La14 2.42", "F95": "La14 2.32, La15 2.37", "La15": "8 F at 2.37 to 2.96"}, "gap_eV": {"r²SCAN+rVV10": 6.39, "HSE06-D3(BJ)": 8.53}, "dipole_e_Å": 0.2, "positions_Å": "La15 0.14 2.26 14.46; F73 4.30 2.24 11.92; F81 4.04 4.77 13.41; F82 2.01 1.29 13.35; F83 4.10 -0.75 15.29; F84 -5.83 3.83 15.07; F94 6.53 1.07 13.49; F95 1.17 0.60 15.81"}, {"state": "La(HCOO)₃", "formula": "LaC₃H₃O₆", "bonded_neighbours_Å": {"La1": "O8 2.45, O10 2.45, O2 2.45, O4 2.45, O12 2.45, O6 2.45, C11 2.79, C3 2.79, C7 2.79"}, "bader_charges_e": {"La1": 2.26, "O2": -1.26, "O4": -1.26, "O6": -1.26, "O8": -1.26, "O10": -1.26, "O12": -1.26}, "homo_lumo_gap_eV": {"r²SCAN+rVV10": 5.44, "HSE06-D3(BJ)": 7.25}, "positions_Å": "La1 9.30 7.96 8.74; O2 11.17 6.52 8.09; C3 11.83 7.50 7.64; O4 11.39 8.68 7.67; H5 12.83 7.32 7.22; O6 7.64 8.97 7.25; C7 7.04 7.87 7.10; O8 7.43 6.81 7.67; H9 6.15 7.83 6.45; O10 9.20 9.47 10.66; C11 9.03 8.51 11.46; O12 8.99 7.30 11.07; H13 8.93 8.72 12.54"}, {"state": "LaF₃", "formula": "LaF₃", "bonded_neighbours_Å": {"La1": "F2 2.10, F3 2.10, F4 2.10"}, "bader_charges_e": {"La1": 2.24, "F4": -0.75}}]}, "run_times": ["r²SCAN+rVV10 relaxation in our DFT code, with the learned potential PET-MAD choosing the steps, 15 runs (104 to 117 atoms): 36 to 106 s each on 16 vCPUs (AMD EPYC).", "r²SCAN+rVV10 single point in our DFT code, with a search for lower electronic states, 15 runs (104 to 117 atoms): 54 to 100 s each on 16 vCPUs (AMD EPYC).", "search for low forms with the learned potential PET-MAD and D3(BJ), 9 runs (104 to 117 atoms): 1,548 to 4,242 s each on 16 vCPUs (AMD EPYC, Intel Xeon).", "search for low forms with the learned potential PET-MAD and D3(BJ) (108 atoms): 1,878 s on 32 vCPUs (AMD EPYC).", "rev-vdW-DF2 single point in our DFT code, with a search for lower electronic states, 5 runs (104 to 117 atoms): 42 to 73 s each on 16 vCPUs (AMD EPYC).", "RPBE single point in our DFT code, with a search for lower electronic states, 5 runs (104 to 117 atoms): 34 to 48 s each on 16 vCPUs (AMD EPYC).", "HSE06-D3(BJ) single point in our DFT code, with a search for lower electronic states, 3 runs (104 to 117 atoms): 15 to 20 s each on one H100.", "ωB97M-V single point in our DFT code, with a search for lower electronic states, 4 runs (104 to 114 atoms): 33 to 41 s each on one H200.", "HSE06-D3(BJ) single point in our DFT code, with a search for lower electronic states, 2 runs (104 to 114 atoms): 16 to 22 s each on one H200.", "ωB97M-V single point in our DFT code, with a search for lower electronic states (117 atoms): 44 s on one H100.", "search for a molecule's low forms with the learned potential OrbMol-v2, 4 runs (2 to 13 atoms): 11 to 30 s each on 8 vCPUs (AMD EPYC, Intel Xeon).", "r²SCAN+rVV10 relaxation of a molecule in our DFT code, with the learned potential OrbMol-v2 choosing the steps, 4 runs (2 to 13 atoms): 12 to 30 s each on 16 vCPUs (AMD EPYC).", "r²SCAN+rVV10 single point of a molecule in our DFT code, with a search for lower electronic states, 3 runs (2 to 5 atoms): 30 to 40 s each on 8 vCPUs (AMD EPYC).", "rev-vdW-DF2 single point of a molecule in our DFT code, with a search for lower electronic states, 3 runs (2 to 5 atoms): 18 to 22 s each on 8 vCPUs (AMD EPYC).", "RPBE single point of a molecule in our DFT code, with a search for lower electronic states, 3 runs (2 to 5 atoms): 9 to 13 s each on 8 vCPUs (AMD EPYC).", "HSE06-D3(BJ) single point of a molecule in our DFT code, with a search for lower electronic states, 3 runs (2 to 5 atoms): 19 to 28 s each on 8 vCPUs (AMD EPYC).", "ωB97M-V single point of a molecule in our DFT code, with a search for lower electronic states, 3 runs (2 to 5 atoms): 66 to 84 s each on 8 vCPUs (AMD EPYC).", "r²SCAN+rVV10 single point of a molecule in our DFT code, with a search for lower electronic states (13 atoms): 34 s on 16 vCPUs (AMD EPYC).", "rev-vdW-DF2 single point of a molecule in our DFT code, with a search for lower electronic states (13 atoms): 22 s on 16 vCPUs (AMD EPYC).", "RPBE single point of a molecule in our DFT code, with a search for lower electronic states (13 atoms): 14 s on 16 vCPUs (AMD EPYC).", "HSE06-D3(BJ) single point of a molecule in our DFT code, with a search for lower electronic states (13 atoms): 17 s on one H200.", "ωB97M-V single point of a molecule in our DFT code, with a search for lower electronic states (13 atoms): 32 s on one H200.", "r²SCAN+rVV10 single point of the bulk crystal in our DFT code, with a search for lower electronic states (24 atoms): 11 s on 16 vCPUs (AMD EPYC).", "rev-vdW-DF2 single point of the bulk crystal in our DFT code, with a search for lower electronic states (24 atoms): 9 s on 16 vCPUs (AMD EPYC).", "RPBE single point of the bulk crystal in our DFT code, with a search for lower electronic states (24 atoms): 9 s on 16 vCPUs (AMD EPYC).", "HSE06-D3(BJ) single point of the bulk crystal in our DFT code, with a search for lower electronic states (24 atoms): 364 s on 16 vCPUs (AMD EPYC).", "ωB97M-V single point of the bulk crystal in our DFT code, with a search for lower electronic states (24 atoms): 36 s on one H200."]}